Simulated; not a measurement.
{"formula": "Sc2CHF", "space_group": "P3m1", "property": "Bader charges", "method": {"name": "r²SCAN, with Bader's analysis of the density", "program": "our DFT code", "known_error": "In our tests on over 100 crystals, our DFT code's and VASP's mean charges of an element differed by 0.01 e in the median, and by about 0.3 e at most, in perchlorates, where our DFT code's match a calculation with all the electrons."}, "notes": ["A Bader charge is not an oxidation state: in a salt it's usually smaller, and in an alloy it also counts how the atoms share the space.", "Our own script averages the atoms' charges, and gives any maximum of the density on a bond between two like atoms of a non-metal or metalloid to those atoms.", "The remaining notes are on the crystal's structure and ground state.", "The gap in r²SCAN is typically 20 to 30% too narrow, by our tests."], "structure": {"cell": {"a": 3.345, "c": 5.93}, "sites": [["Sc", "1a", 0, 0, 0], ["Sc", "1b", "1/3", "2/3", 0.4206], ["C", "1c", "2/3", "1/3", 0.2035], ["H", "1a", 0, 0, 0.5545], ["F", "1b", "1/3", "2/3", 0.8056]], "relaxed_in": "r²SCAN", "starting_structure": "a calculated one from the Open Quantum Materials Database"}, "values": {"mean_charges_e": {"Sc": 1.84, "C": -2.13, "H": -0.68, "F": -0.87}, "mean_basin_volumes_Å3": {"Sc": 9.5, "C": 17.1, "H": 8.6, "F": 12.7}}, "ground_state": {"method": "r²SCAN", "program": "our DFT code", "energy_above_hull_meV_per_atom": 25, "magnetic_order": "none"}, "run_times": {"this_property": ["Our DFT code, r²SCAN single point with Bader charges (5 atoms, 847 k-points): 9 s on 4 vCPUs (Intel Xeon)."]}}